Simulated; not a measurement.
{"fragment": "MoI", "formula": "MoI", "face": "hexagonal MoSi₂(10-11)", "about": "Part of a network of reactions for the thermal atomic layer deposition of MoSi2 on itself. The slab was cut from the crystal at rev-vdW-DF2's lattice (a = 4.612, c = 6.600 Å), and is 6.8 Å thick, with its lowest 45% of atoms held and Si outermost. In rev-vdW-DF2 it had the lowest surface energy, by only 0.7%, of 24 endings of 6 low-index faces that aren't polar, each in its smallest cell, at chemical potentials midway between those of the film's equilibria with its two neighbouring solids. In rev-vdW-DF2's tests of this slab with Cl, CO and an adatom, a finer k-mesh than the energies' moved an energy of adsorption by up to 0.02 eV (1.5%), a wider cell (where the site was the same) by 0.02 eV (1.3%), and more held layers by 0.03 eV (2.0%), where the percentages are of those energies' mean size. The solid MoSi2 of a cycle's reactions is the usual form, against which this one's static energy is +0.028 eV an atom in rev-vdW-DF2. The film is taken to be this form of the crystal, though it may grow in another, or be amorphous.", "method": "Plane-wave PAW DFT. rev-vdW-DF2 made the structures and vibrations, from starts that learned potentials proposed, and r²SCAN+rVV10, optB88-vdW and RPBE are single points on those structures. optB88-vdW is close kin to rev-vdW-DF2, so their agreement shows little, and RPBE has no dispersion, so it binds large fragments too weakly. A star marks what is adsorbed. Each fragment is alone in its cell on a clean face, where a film that grows is crowded and rough. Energies are electronic, with no zero-point energy unless they say so. The slab is Mo18Si42, with its lowest 27 atoms held, in a cell of 1.07 nm² by 22.5 Å, with a dipole correction. Its k-mesh is 2×2 shifted for structures and 3×3 for energies, which are extrapolated from a Gaussian smearing of 0.2 eV. Each energy had a search for lower electronic states. rev-vdW-DF2's also tested for a magnet, and the other methods have spin only where it found one. Free molecules and solids were relaxed in rev-vdW-DF2 too, in cells and meshes of their own, and each method has one cutoff for them and the slab. Atoms count as bonded within 1.22 times the sum of their covalent radii plus 0.1 Å, and hollows of different stacking aren't told apart. Wavenumbers are with the slab held still, so by the reduced mass the stretch of a bond to one of its atoms is too low, by up to about half where that atom is much the lighter.", "search": "The learned potential PET-MAD relaxed 40 starts, which were made by docking it at random sites. It then tried 16 changes to the lowest. Another learned potential relaxed 48 more starts. DFT relaxed 5 of the proposed structures.", "known_errors": ["Against 9 binding energies of H, O and small molecules on Ru, Rh and Ir, derived from measurements, the mean absolute error was 0.33 eV (29% of the mean size) in rev-vdW-DF2, 0.49 (43%) in r²SCAN+rVV10, 0.33 (29%) in optB88-vdW and 0.29 (25%) in RPBE. In rev-vdW-DF2, all of them were too strong. RPBE's error is mostly that of NH₃ and two alkanes, which it binds too weakly or not at all. In rev-vdW-DF2, 7 differences between them of over 0.2 eV (0.61 on average) were 25% off, and 100% had the right sign. So rev-vdW-DF2 missed our pass mark (0.2 eV and 25%, with differences under 50% off and 85% right in sign). Trends between faces are barely tested. No measured case had a halogen, a precursor or a large ligand, or was on Mo or a compound.", "In all 26 whole reactions that were checked against tabulated enthalpies (of metal halides, carbonyls and RuO₄), all four methods put the way from the gaseous precursor to the film too far uphill, by a mean 1.6 to 1.9 eV a molecule (47% to 57% of the mean size). Their spread doesn't show this error, and how it's shared among the steps is unknown.", "A random 75 early fragments were searched again, about three times as hard and from another seed. In rev-vdW-DF2 that found a state over 0.1 eV lower (3% of a mean formation energy) in 6 of them, by at most 0.8 eV. The larger ones among them had had about 50 to 65 starts on PET-MAD, where later ones have 112."], "formation_energy_eV": {"reaction": "Mo(solid) + HI(g) → MoI* + 0.5 H2(g)", "rev-vdW-DF2": -1.13, "r²SCAN+rVV10": -1.35, "optB88-vdW": -1.23, "RPBE": -0.98, "range": "0.37 eV, 32% of their mean size (0.22 eV without RPBE)", "signs": "agree"}, "in_rev-vdW-DF2": {"bonded": "Mo to 2 Mo and 3 Si", "bonds_to_the_slab_Å": {"Mo1–Si(s)": [2.32, 2.4, 2.41], "Mo1–Mo(s)": [2.65, 3.42]}, "own_bonds_Å": {"Mo1–I2": 2.62}, "bader_charge_e": -0.1, "bader_charges_e": {"Mo1": 0.27, "I2": -0.38}, "work_function_eV": {"clean": 5.07, "with_it": 5.14}, "d_band_centre_of_the_bonded_atoms_when_clean_eV": -0.2, "largest_move_of_a_slab_atom_Å": 0.44, "wavenumbers_cm-1": "20 27 113 166 215 288", "poses_and_their_eV_above_it_on_the_structures_mesh": [["Mo to 2 Mo and 3 Si", 0.0], ["Mo to 1 Mo and 4 Si", 0.16]], "structure_Å": "Mo1 0.00 0.00 0.81; I2 0.74 0.30 3.30; Mo(s) -1.17 -0.91 -2.28; Mo(s) 1.71 -0.46 -1.17; Si(s) -0.18 1.35 -1.19; Si(s) -2.28 0.05 0.06; Si(s) -0.50 -2.14 0.07"}, "run_times": ["a search for a fragment's poses with the learned potential PET-MAD (62 atoms): 81 s on 16 vCPUs (AMD EPYC).", "relaxations with a learned potential, and not DFT (62 atoms): 5 s on one shared H100.", "rev-vdW-DF2 relaxation of a slab, 6 runs (60 to 62 atoms): 35 to 139 s each on 16 vCPUs (AMD EPYC, Intel Xeon).", "rev-vdW-DF2 single point on a slab, with a search for lower electronic states, 3 runs (60 to 62 atoms): 17 to 202 s each on 16 vCPUs (AMD EPYC, Intel Xeon).", "r²SCAN+rVV10 single point on a slab, with a search for lower electronic states, 2 runs (60 to 62 atoms): 61 to 180 s each on 16 vCPUs (AMD EPYC, Intel Xeon).", "optB88-vdW single point on a slab, with a search for lower electronic states, 2 runs (60 to 62 atoms): 27 to 101 s each on 16 vCPUs (AMD EPYC, Intel Xeon).", "RPBE single point on a slab, with a search for lower electronic states, 2 runs (60 to 62 atoms): 34 to 95 s each on 16 vCPUs (Intel Xeon).", "rev-vdW-DF2 force constants of an adsorbate by finite differences in the DFT code (62 atoms): 188 s on 16 vCPUs (Intel Xeon)."]}